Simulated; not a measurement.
{"formula": "TmMoO4Cl", "space_group": "C2/m", "property": "band gap under pressure", "method": {"name": "r²SCAN, from cells of slightly less and more volume with the shape and atoms relaxed, at 0 K", "program": "our DFT code", "known_error": "In our tests of r²SCAN on nine mostly stiff crystals without moments, the gap's dE/d ln V was on average 1.0 eV from the measured one and its dE/dP 7 meV per GPa, though a soft crystal's error per GPa can be many times that; none of those tests used our PAW files with 4f in the core."}, "notes": ["With 4f held in the core, the band edges are those of the other electrons, and the real crystal may have a 4f level between them.", "The remaining notes are on the crystal's structure and ground state.", "Tm is calculated as trivalent, with its 4f electrons held in the core, so their moment and levels are left out. Its PAW file is pslibrary's, regenerated with an added f projector that was set by agreement with VASP.", "Tm's empty 4f level may really lie below the conduction band, and narrow the gap.", "The gap in r²SCAN is usually too narrow, unless a real 4f level lies inside it."], "caution": "Some of these results are doubtful; see the notes after them.", "values": {"gap_slope_with_pressure_meV_per_GPa": null, "gap_slope_with_log_volume_eV": null, "least_direct_gap_slope_with_log_volume_eV": -0.69, "hydrostatic_bulk_modulus_GPa": 82.8}, "structure": {"cell": {"a": 10.124, "b": 7.128, "c": 6.766, "beta": 107.53}, "sites": [["Tm", "4i", 0.2229, 0, 0.1105], ["Mo", "4i", 0.3626, 0, 0.7314], ["O", "4i", 0.2958, 0, 0.4626], ["O", "4i", 0.456, 0, 0.1973], ["O", "8j", 0.2013, 0.3081, 0.1541], ["Cl", "4i", 0.0091, 0, 0.7648]], "relaxed_in": "r²SCAN", "starting_structure": "a calculated one from the Materials Project"}, "ground_state": {"method": "r²SCAN", "program": "our DFT code", "energy_above_hull_meV_per_atom": 0, "band_gap_eV": 2.89, "magnetic_order_without_4f_moments": "none"}, "notes_on_the_results": {"notes": ["With 2% less and more volume (steps of 0.02 in ln V), and the shape and atoms relaxed, the pressure changes by +1.72 and −1.59 GPa, which is a bulk modulus of 82.8 GPa. Each 1% of volume changes a by 0.21%, b by 0.35% and c by 0.41%, and the angles too.", "The r²SCAN gap changes by +5 meV when squeezed and by +5 meV when stretched. Those make no single slope. The squeezed side alone gives a dE/d ln V of −0.23 eV and the stretched side 0.23, and neither counts as a result.", "The least direct gap changes by +17 meV when squeezed and by −10 meV when stretched, so its dE/d ln V is −0.69 eV and its dE/dP is 8.3 meV per GPa. The two sides differ, so that slope is rough.", "Its elastic constants didn't settle whether the structure is mechanically stable, and these results are for it with its symmetry kept.", "A slope of under 1 eV in the volume is within the method's error, so even its sign is unsure."]}, "run_times": {"this_property": ["Our DFT code, r²SCAN relaxation in a fixed cell, 9 runs (14 atoms, 180 k-points): from 11 s (3 steps) to 30 s (6 steps) on 16 vCPUs (AMD EPYC), summing to 2.7 min.", "Our DFT code, r²SCAN single point with band energies (14 atoms, 48 k-points, bands at 56 k-points): 13 s on 4 vCPUs (AMD EPYC).", "Our DFT code, r²SCAN single point with band energies, 2 runs (14 atoms, 48 k-points, bands at 56 k-points): 9 to 10 s each on 16 vCPUs (AMD EPYC).", "Together these used 49 vCPU-minutes."]}}